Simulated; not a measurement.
{"formula": "KMgZnCl5", "space_group": "C2/c", "property": "electric field gradients and quadrupole couplings", "method": {"name": "r²SCAN+rVV10", "program": "dft", "known_error": "In our tests on 74 crystals, 83 quadrupole couplings of various elements lay typically 10% from the measured ones, and within 25% four times in five, though small ones can be far off."}, "notes": ["The gradients are for atoms at rest. Vzz is the tensor's principal value of largest size. A coupling is the size of eQVzz/h, for the isotope's tabulated quadrupole moment Q (Stone, IAEA, INDC(NDS)-0833, 2021). A site's number counts its element's sites in the structure's order.", "The remaining notes are on the crystal's structure and ground state.", "The gap of a halide in r²SCAN+rVV10 is typically 25 to 35% too narrow, by our tests."], "caution": "Some of these results are doubtful; see the notes after them.", "values": {"sites": {"K": {"Vzz_1e21_V_per_m2": 2.0, "asymmetry": 0.14, "isotope": "39K", "quadrupole_coupling_size_MHz": 2.91, "highest_NQR_line_MHz": 1.46}, "Mg": {"Vzz_1e21_V_per_m2": -1.48, "asymmetry": 0.43, "isotope": "25Mg", "quadrupole_coupling_size_MHz": 7.14, "highest_NQR_line_MHz": 2.07}, "Zn": {"Vzz_1e21_V_per_m2": -1.28, "asymmetry": 0.84, "isotope": "67Zn", "quadrupole_coupling_size_MHz": 3.78, "highest_NQR_line_MHz": 1.03}, "Cl1": {"Vzz_1e21_V_per_m2": 7.96, "asymmetry": 0.44, "Vzz_axis": "along c", "isotope": "35Cl", "quadrupole_coupling_size_MHz": 15.7, "highest_NQR_line_MHz": 8.1}, "Cl2": {"Vzz_1e21_V_per_m2": 10.3, "asymmetry": 0.38, "Vzz_axis": "at 13° to its shortest bond (to Zn)", "isotope": "35Cl", "quadrupole_coupling_size_MHz": 20.3, "highest_NQR_line_MHz": 10.4}, "Cl3": {"Vzz_1e21_V_per_m2": 10.9, "asymmetry": 0.24, "Vzz_axis": "towards a neighbouring Zn", "isotope": "35Cl", "quadrupole_coupling_size_MHz": 21.5, "highest_NQR_line_MHz": 10.9}}}, "structure": {"cell": {"a": 8.453, "b": 11.282, "c": 9.009, "beta": 111.94}, "sites": [["K", "4e", 0, 0.3447, 0.25], ["Mg", "4a", 0, 0, 0], ["Zn", "4e", 0, 0.6867, 0.25], ["Cl", "4e", 0, 0.073, 0.25], ["Cl", "8f", 0.1161, 0.2028, 0.6082], ["Cl", "8f", 0.1895, 0.4297, 0.9417]], "relaxed_in": "r²SCAN+rVV10", "starting_structure": "a calculated one from the Alexandria database"}, "ground_state": {"method": "r²SCAN+rVV10", "program": "dft", "energy_above_hull_meV_per_atom": 9, "magnetic_order": "none"}, "notes_on_the_results": {"notes": ["By Löwdin's projections, Cl1's p orbital along the axis of Vzz holds 1.87 electrons, and the two across it 1.96 each on average; Cl2's p orbital along the axis of Vzz holds 1.82 electrons, and the two across it 1.95 each on average; Cl3's p orbital along the axis of Vzz holds 1.82 electrons, and the two across it 1.95 each on average. These counts move charge from anions to cations, so they compare only between sites with like neighbours, and to about 0.03 electron. In our tests an imbalance of under 0.2 electron followed the gradient poorly.", "Where the asymmetry is near 1, Vzz's sign and axis say little."]}, "run_times": {"this_property": ["r²SCAN+rVV10 single point with electric field gradients (16 atoms, 96 k-points): 6 s on 16 vCPUs (AMD EPYC).", "r²SCAN+rVV10 single point (16 atoms, 96 k-points): 29 s on 16 vCPUs (Intel Xeon).", "Together these used 9.3 vCPU-minutes."]}}